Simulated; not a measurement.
{"formula": "YCuSnSe3", "space_group": "Cmcm", "property": "spin–orbit splittings at the band edges", "method": {"name": "r²SCAN with spin–orbit coupling", "program": "dft", "known_error": "In our tests on 11 semiconductors with no atom heavier than tellurium, r²SCAN's split-off energies were typically 5% under the measured ones (in Carrier and Wei, arXiv:cond-mat/0403409), while its gaps are usually too narrow, and its spin splittings have had only one test against measurement (Sakano et al., arXiv:1205.3005)."}, "notes": ["The bands, and so the gap, were made self-consistent with spin–orbit coupling, with no atom moved.", "The crystal has an inversion, which with time reversal keeps every level twofold, so no band's spins are split.", "Coordinates of k are in the reciprocal axes of the conventional cell.", "The remaining notes are on the crystal's structure and ground state.", "r²SCAN puts Cu's and Ag's filled d levels too high, so such a compound's gap is typically 0.6 to 1.1 eV too narrow, and can close."], "values": {"r²SCAN_gap_without_the_coupling_eV": 1.22, "r²SCAN_gap_with_the_coupling_eV": 1.17, "valence_top_at": "near k = (0.13, 0.02, 0)", "conduction_bottom_at": "zone-boundary point k = (0.5, 0.5, 0)", "valence_spin_splitting_meV": 0, "valence_spin_splitting_coefficient_α_eV_Å": 0, "conduction_spin_splitting_meV": 0, "conduction_spin_splitting_coefficient_α_eV_Å": 0}, "structure": {"cell": {"a": 4.017, "b": 13.418, "c": 10.585}, "sites": [["Y", "4a", 0, 0, 0], ["Cu", "4c", 0, 0.4715, 0.25], ["Sn", "4c", 0, 0.7622, 0.25], ["Se", "4c", 0, 0.0823, 0.25], ["Se", "8f", 0, 0.3582, 0.0697]], "relaxed_in": "r²SCAN", "starting_structure": "a calculated one from the Open Quantum Materials Database"}, "ground_state": {"method": "r²SCAN", "program": "dft", "energy_above_hull_meV_per_atom": 47, "magnetic_order": "none"}, "notes_on_the_results": {"notes": ["Without the coupling, neither edge is a threefold level that lies clear of the other bands, so no split-off energy is given."]}, "run_times": {"this_property": ["r²SCAN+SOC single point with band energies (12 atoms, 48 k-points, with a search for the band edges over many further k-points): 23 s on 16 vCPUs (AMD EPYC)."]}}